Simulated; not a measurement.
{"formula": "CaPtGe2Si", "space_group": "I4mm", "property": "orbital make-up of the electronic states", "method": {"name": "r²SCAN, with Löwdin's projections of the states", "program": "our DFT code", "known_error": "In our tests on 61 crystals, our DFT code and VASP agreed within 0.05 eV on a centre and 1 point on a share nine times in ten, but another choice of orbitals often changes a share by 10 to 60% of itself, and typically moves a centre by 0.1 eV, or by 0.3 for an early metal's d and 0.7 for a metal's p."}, "notes": ["Our DFT code projects the states on free atoms' orbitals, made orthogonal by Löwdin's method, and our own script averages over energy, so counts and shares are approximate.", "A shell's centre is the mean energy of the middle 80% of its filled states, over all its element's atoms, and its marks are the means around their 10% and 90% points. Its count includes its share of the bonds, so a formally empty shell has one too.", "Energies are from the Fermi level, and states are counted down to −12 eV, or −17 for Ge 4s, Ge 4p and Si 3p. A shell may have gaps between its marks, so its centre is a mean and needn't be a level. Weight in a distant band can pull a mark far out, and the centre too.", "Densities of states are of both spins, and are converged to about 5%, except beside narrow peaks and in dips. Those at the Fermi level are averaged over about 0.1 eV, so beside a steep edge they take in its tail.", "The rest of the states lies in shells that aren't named, such as most elements' outer s, or in no orbital, as between the atoms. Most metals' empty p shells aren't projected on, so their neighbours' counts and shares take in part of that weight.", "The empty d shell of Ca is projected on for the shares, and not for the counts.", "The d shell of Ca is wide enough to take in part of the neighbours' states, so its weight at the Fermi level can be too high.", "These states are calculated without spin–orbit coupling, which would split Pt 5d."], "structure": {"cell": {"a": 4.371, "c": 9.938}, "sites": [["Ca", "2a", 0, 0, 0], ["Pt", "2a", 0, 0, 0.366], ["Ge", "4b", 0, 0.5, 0.2421], ["Si", "2a", 0, 0, 0.5997]], "relaxed_in": "r²SCAN", "starting_structure": "a calculated one from the Open Quantum Materials Database"}, "values": {"filled_shells": {"Pt 5d": {"electrons_per_atom": 9.0, "centre_eV": -4.36, "lower_mark_eV": -6.2, "upper_mark_eV": -2.4}, "Ge 4s": {"electrons_per_atom": 1.5, "centre_eV": -8.58, "lower_mark_eV": -12.0, "upper_mark_eV": -2.1}, "Ge 4p": {"electrons_per_atom": 2.9, "centre_eV": -3.97, "lower_mark_eV": -8.7, "upper_mark_eV": -0.9}, "Si 3p": {"electrons_per_atom": 3.0, "centre_eV": -3.87, "lower_mark_eV": -8.9, "upper_mark_eV": -0.8}}, "states_at_the_fermi_level_per_eV_per_atom": 0.3, "mean_states_per_eV_per_atom_in_ranges_from_the_fermi_level": {"−1.5 to 0 eV": 0.36, "−0.3 to 0 eV": 0.28, "0 to 0.3 eV": 0.31, "0 to 1.5 eV": 0.24}, "shares_at_the_fermi_level_percent": {"Ge 4p": 40, "Si 3p": 20, "Pt 5d": 14, "Ca 3d": 10, "Ge 4s": 7, "the rest": 10}, "states_at_the_fermi_level_per_eV_per_atom_of_its_element": {"Ca 3d": 0.15, "Pt 5d": 0.2, "Ge 4s": 0.048, "Ge 4p": 0.3, "Si 3p": 0.29}}, "ground_state": {"method": "r²SCAN", "program": "our DFT code", "energy_above_hull_meV_per_atom": 77, "magnetic_order": "none"}, "notes_on_the_results": {"notes": ["Within 1.5 eV of the Fermi level the density of states, per eV and atom and averaged over about 0.1 eV, is highest (0.49) at the lower end of that range. Within 1.5 eV of the Fermi level it is lowest (0.17) at +1.20 eV."]}, "run_times": {"this_property": ["Our DFT code, r²SCAN single point with density of states, 2 runs (5 atoms, 9×9×9 k-mesh, 16×16×16 k-mesh for the density of states): 45 to 46 s each on 4 vCPUs (AMD EPYC).", "Of these, the runs added for the analysis of the shells (methods run: r²SCAN) used 3.0 vCPU-minutes.", "Of these, the runs added for the analysis of the Fermi level (methods run: r²SCAN) used 3.1 vCPU-minutes.", "A calculation may also rest on runs that weren't added for it."]}}